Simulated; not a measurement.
{"formula": "Sc4Zr2Ga3N3", "space_group": "C2/c", "property": "electric field gradients and quadrupole couplings", "method": {"name": "r²SCAN", "program": "dft", "known_error": "In our tests on 74 crystals, 83 quadrupole couplings of various elements lay typically 10% from the measured ones, and within 25% four times in five, though small ones can be far off."}, "notes": ["The gradients are for atoms at rest. Vzz is the tensor's principal value of largest size. A coupling is the size of eQVzz/h, for the isotope's tabulated quadrupole moment Q (Stone, IAEA, INDC(NDS)-0833, 2021). A site's number counts its element's sites in the structure's order."], "caution": "Some of these results are doubtful; see the notes after them.", "values": {"sites": {"Sc1": {"Vzz_1e21_V_per_m2": 0.83, "asymmetry": 0.24, "isotope": "45Sc", "quadrupole_coupling_size_MHz": 4.44, "highest_NQR_line_MHz": 0.946}, "Sc2": {"Vzz_1e21_V_per_m2": 0.83, "asymmetry": 0.23, "isotope": "45Sc", "quadrupole_coupling_size_MHz": 4.43, "highest_NQR_line_MHz": 0.944}, "Zr": {"Vzz_1e21_V_per_m2": 2.07, "asymmetry": 0.34, "isotope": "91Zr", "quadrupole_coupling_size_MHz": 8.8, "highest_NQR_line_MHz": 2.58}, "Ga1": {"Vzz_1e21_V_per_m2": -18.2, "asymmetry": 0.01, "Vzz_axis": "at 39° to its shortest bond (to Zr)", "isotope": "69Ga", "quadrupole_coupling_size_MHz": 75.4, "highest_NQR_line_MHz": 37.7}, "Ga2": {"Vzz_1e21_V_per_m2": -18.2, "asymmetry": 0.0, "Vzz_axis": "at 40° to its shortest bond (to Zr)", "isotope": "69Ga", "quadrupole_coupling_size_MHz": 75.1, "highest_NQR_line_MHz": 37.6}, "N1": {"Vzz_1e21_V_per_m2": -0.23, "asymmetry": 0.4, "isotope": "14N", "quadrupole_coupling_size_MHz": 0.115, "highest_NQR_line_MHz": 0.098}, "N2": {"Vzz_1e21_V_per_m2": 0.14, "asymmetry": 0.88, "isotope": "14N", "quadrupole_coupling_size_MHz": 0.07, "highest_NQR_line_MHz": 0.068}}}, "structure": {"cell": {"a": 9.716, "b": 5.612, "c": 14.345, "beta": 103.07}, "sites": [["Sc", "8f", 0.1124, 0.0817, 0.0875], ["Sc", "8f", 0.2201, 0.0844, 0.4125], ["Zr", "8f", 0.0544, 0.4161, 0.9114], ["Ga", "4e", 0, 0.9145, 0.25], ["Ga", "8f", 0.1656, 0.4173, 0.2495], ["N", "4c", 0.25, 0.25, 0], ["N", "8f", 0.0832, 0.2504, 0.5]], "relaxed_in": "r²SCAN", "starting_structure": "a calculated one from the Open Quantum Materials Database"}, "ground_state": {"method": "r²SCAN", "program": "dft", "energy_above_hull_meV_per_atom": 120, "magnetic_order": "none"}, "notes_on_the_results": {"notes": ["By Löwdin's projections, Ga1's p orbital along the axis of Vzz holds 1.13 electrons, and the two across it 0.63 each on average; Ga2's p orbital along the axis of Vzz holds 1.13 electrons, and the two across it 0.63 each on average. These counts move charge from anions to cations, so they compare only between sites with like neighbours, and to about 0.03 electron. In our tests such counts followed large changes of a gradient, but not always those of about 10%.", "At Sc1, Sc2, Zr, N1 and N2, a coarser mesh of k-points may change the gradient by up to a quarter, or by 0.04 × 10²¹ V/m² where it is small.", "Where the asymmetry is near 1, Vzz's sign and axis say little."]}, "run_times": {"this_property": ["r²SCAN single point with electric field gradients, 2 runs (24 atoms): 44 s (243 k-points) and 69 s (540 k-points) on 16 vCPUs (Intel Xeon).", "r²SCAN single point (24 atoms, 243 k-points): 63 s on 16 vCPUs (Intel Xeon).", "Together these used 47 vCPU-minutes."]}}